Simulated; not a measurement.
{"material": "Nb₃Te on α-Ga₂O₃(11-20)", "family": "contacts to zinc oxide and gallium oxide", "design": {"semiconductor": "alpha-Ga2O3", "face": "(11-20)", "contact": "Nb3Te"}, "name": "Nb₃Te on α-Ga₂O₃(11-20)", "semiconductor": "alpha-Ga2O3", "semiconductor_face": "(11-20)", "contact": "Nb3Te", "contact_structure": "relaxed from COD 1523365", "contact_space_group": "Pm-3n", "spin": "none, so any magnetic order is left out", "terminating_element": null, "segregated_element": null, "method": "Periodic cells of alternating semiconductor and contact, each with two interfaces and its own orientation of the contact, which takes the strain. The learned potential PET-MAD chose each cell's endings and arrangement. Our DFT code then relaxed all but the semiconductor's middle in r²SCAN (PAW, 480 eV). A barrier joins r²SCAN's Fermi level to the bulk's HSE06 band edges through the electrostatic potential in that middle, with spin–orbit coupling in the valence edge. It and the interface energy are means of the cell's two interfaces. The interface energy is against the bulk semiconductor and the strained contact, whose strain energy is the learned potential's, at the chemical potentials given, which are in the middle of any range that is left free, and against the pure element for any added atoms. That with no reservoir has each cell at the potentials that favour it least, of those that the two crystals allow. A relaxation has settled once its forces are under 0.12 eV/Å and the next step promises under 0.03 eV, or once they are under 0.35 eV/Å and two steps have gained under 0.03 eV.", "check_against_measurements": {"summary": "This method failed its comparison with measurements on such contacts. Against published electron barriers of 28 contacts on ZnO and β-Ga₂O₃, it was 0.57 eV off (root mean square), and 0.28 eV too low on average. The difference between two contacts was 0.75 eV off, which is worse than the 0.25 eV of predicting none, as it makes barriers vary with the metal far more than measured ones do. Compounds and interface energies are unchecked. That comparison came before the search was made to favour stoichiometric faces, and a rerun of most of its cases was still worse than predicting none. The calculated gaps of ZnO and β-Ga₂O₃ are only 2.50 and 4.19 eV, against a measured 3.35 (as quoted in Allen's thesis, University of Canterbury, 2008) and 4.88 (as quoted by Mock et al., Physical Review B 96, 245205, 2017), so hole barriers are probably too low. So these values are this method's, and aren't known to be a real contact's.", "properties": {}}, "notes": ["every interface is clean and at 0 K; the search lets the outer 3 to 4 Å of each crystal mix, which for a reactive metal can take up most or all of the contact, as that may be only 11 Å thick", "the search is short and can miss the lowest arrangement, and the barriers have no image lowering or band bending", "the k-mesh is shifted to leave out the zone's centre, so states at a band's very edge aren't sampled; a negative barrier means that the Fermi level lies in the band, and its size is rough", "VASP supplied the band edges' small steps from the k-mesh to the true extrema, and the spin–orbit shift", "in choosing the cells, any more or less O than a stoichiometric face has was priced at whichever end of the semiconductor's range of chemical potentials favours it least"], "caution": "Some of these results are doubtful; see the notes after them.", "electron_barrier_eV": 0.37, "hole_barrier_eV": 4.26, "hse06_band_gap_eV": 4.62, "interface_energy_J_per_m2": -1.82, "interface_energy_with_no_reservoir_J_per_m2": 0.39, "values_are": "means over the cells", "cells_without_a_result": 0, "barrier_standard_error_eV": 0.27, "barrier_standard_error_is": "from the 0.27 eV by which such a contact's cells usually scatter", "chemical_potentials_against_the_elements_eV": {"Ga": -2.59, "O": -1.72, "Nb": -0.15, "Te": -0.46}, "cells": [{"contact_face": "(110)", "contact_strains_percent": [4.2, -5.4], "area_angstrom2": 38.7, "formula": "Ga32Nb20O54Te6", "electron_barrier_eV": 0.37, "hole_barrier_eV": 4.26, "interface_energy_J_per_m2": -1.82, "k_mesh": [6, 4, 1], "largest_force_eV_per_angstrom": 0.045, "relaxation_settled": true, "thickest_mixed_layer_angstrom": 0.0, "contact_atoms": 26, "contact_atoms_over_3.6_angstrom_from_the_semiconductors": 12, "structure_from_the_learned_potential": {"lattice_angstrom": [[5.325, 0.0, 0.0], [0.659, 7.264, 0.0], [-1.14, -0.772, 33.452]], "species": ["Nb", "Nb", "Te", "Te", "Nb", "Nb", "Nb", "Nb", "O", "O", "O", "O", "O", "O", "Ga", "Ga", "Ga", "Ga", "O", "O", "O", "O", "O", "O", "Ga", "Ga", "Ga", "Ga", "O", "O", "O", "O", "O", "O", "Ga", "Ga", "Ga", "Ga", "O", "O", "O", "O", "O", "O", "Ga", "Ga", "Ga", "Ga", "O", "O", "O", "O", "O", "O", "Ga", "Ga", "Ga", "Ga", "O", "O", "O", "O", "O", "O", "Ga", "Ga", "Ga", "Ga", "O", "O", "O", "O", "O", "O", "Ga", "Ga", "Ga", "Ga", "O", "O", "O", "O", "O", "O", "Ga", "Ga", "Ga", "Ga", "O", "O", "O", "O", "O", "O", "Nb", "Nb", "Nb", "Nb", "Te", "Te", "Nb", "Nb", "Nb", "Nb", "Nb", "Nb", "Te", "Te", "Nb", "Nb", "Nb", "Nb"], "cartesian_positions_angstrom": [[4.67, 1.4, -13.868], [2.454, 6.648, -13.87], [5.086, 5.819, -13.076], [2.062, 2.21, -13.05], [5.071, 3.3, -11.782], [2.23, 4.775, -11.681], [0.419, 0.362, -11.386], [3.116, 0.401, -11.269], [3.791, 4.162, -10.482], [2.459, 6.395, -10.351], [0.256, 2.001, -10.228], [5.187, 6.825, -9.747], [2.881, 1.672, -9.709], [1.115, 4.365, -9.606], [4.616, 4.617, -8.815], [1.484, 2.606, -8.822], [1.683, 6.165, -8.646], [4.361, 1.162, -8.624], [0.892, 0.708, -7.991], [4.799, 2.931, -7.934], [3.227, 5.443, -7.812], [0.503, 5.446, -7.284], [2.143, 2.939, -7.06], [3.543, 0.706, -6.979], [4.353, 6.207, -6.244], [1.645, 1.06, -6.246], [1.969, 4.667, -6.221], [4.033, 2.598, -6.197], [3.869, 4.363, -5.496], [2.436, 6.534, -5.522], [5.508, 1.82, -5.272], [2.83, 1.827, -4.748], [1.195, 4.338, -4.523], [5.115, 6.552, -4.523], [1.357, 2.582, -3.738], [4.298, 1.05, -3.738], [4.627, 4.682, -3.738], [1.687, 6.214, -3.738], [0.873, 0.713, -2.982], [4.781, 2.919, -2.982], [3.157, 5.448, -2.76], [5.819, 5.448, -2.225], [3.536, 0.713, -2.003], [2.119, 2.919, -2.003], [4.349, 6.214, -1.246], [1.965, 4.682, -1.246], [1.635, 1.05, -1.246], [4.019, 2.582, -1.246], [3.865, 4.345, -0.489], [2.449, 6.551, -0.489], [5.49, 1.816, -0.267], [2.827, 1.816, 0.267], [1.203, 4.345, 0.489], [5.111, 6.551, 0.489], [1.357, 2.582, 1.246], [4.298, 1.05, 1.246], [4.627, 4.682, 1.246], [1.687, 6.214, 1.246], [0.873, 0.713, 2.003], [4.781, 2.919, 2.003], [3.157, 5.448, 2.225], [0.494, 5.448, 2.76], [3.536, 0.713, 2.982], [2.119, 2.919, 2.982], [4.349, 6.214, 3.738], [1.965, 4.682, 3.738], [1.635, 1.05, 3.738], [4.019, 2.582, 3.738], [3.862, 4.343, 4.522], [2.456, 6.557, 4.523], [5.487, 1.803, 4.748], [2.809, 1.812, 5.271], [1.217, 4.361, 5.522], [5.109, 6.533, 5.496], [4.284, 1.035, 6.196], [1.683, 6.229, 6.222], [1.348, 2.572, 6.246], [4.624, 4.688, 6.242], [4.775, 2.924, 6.98], [0.85, 0.694, 7.061], [3.151, 5.446, 7.281], [5.752, 5.451, 7.81], [3.519, 0.7, 7.932], [2.101, 2.928, 7.99], [3.954, 2.469, 8.625], [1.97, 4.733, 8.648], [1.506, 1.021, 8.823], [4.361, 6.278, 8.81], [2.537, 6.526, 9.602], [5.435, 1.958, 9.706], [3.79, 4.068, 9.751], [2.737, 1.628, 10.226], [1.192, 4.497, 10.352], [5.189, 6.738, 10.475], [5.2, 3.225, 11.27], [2.577, 3.265, 11.39], [1.421, 6.113, 11.686], [3.261, 0.331, 11.782], [0.935, 1.417, 13.049], [3.894, 5.078, 13.076], [1.199, 4.244, 13.874], [3.651, 2.231, 13.872], [5.415, 6.876, 14.795], [2.748, 6.887, 14.917], [3.851, 4.135, 15.794], [1.005, 2.354, 15.792], [3.59, 1.43, 16.726], [1.257, 5.061, 16.728], [3.989, 5.988, 17.658], [0.848, 0.502, 17.664], [5.094, 3.236, 18.539], [2.427, 3.245, 18.66]]}, "structure_relaxed_in_r2scan": {"lattice_angstrom": [[5.325, 0.0, 0.0], [0.659, 7.264, 0.0], [-1.166, -0.695, 33.394]], "species": ["Nb", "Nb", "Te", "Te", "Nb", "Nb", "Nb", "Nb", "O", "O", "O", "O", "O", "O", "Ga", "Ga", "Ga", "Ga", "O", "O", "O", "O", "O", "O", "Ga", "Ga", "Ga", "Ga", "O", "O", "O", "O", "O", "O", "Ga", "Ga", "Ga", "Ga", "O", "O", "O", "O", "O", "O", "Ga", "Ga", "Ga", "Ga", "O", "O", "O", "O", "O", "O", "Ga", "Ga", "Ga", "Ga", "O", "O", "O", "O", "O", "O", "Ga", "Ga", "Ga", "Ga", "O", "O", "O", "O", "O", "O", "Ga", "Ga", "Ga", "Ga", "O", "O", "O", "O", "O", "O", "Ga", "Ga", "Ga", "Ga", "O", "O", "O", "O", "O", "O", "Nb", "Nb", "Nb", "Nb", "Te", "Te", "Nb", "Nb", "Nb", "Nb", "Nb", "Nb", "Te", "Te", "Nb", "Nb", "Nb", "Nb"], "cartesian_positions_angstrom": [[4.687, 1.315, -13.845], [2.463, 6.631, -13.858], [5.1, 5.787, -13.058], [2.057, 2.17, -12.996], [5.041, 3.296, -11.749], [2.202, 4.742, -11.674], [0.413, 0.353, -11.379], [3.124, 0.365, -11.265], [3.773, 4.143, -10.444], [2.441, 6.369, -10.357], [0.24, 1.979, -10.196], [5.196, 6.795, -9.674], [2.87, 1.642, -9.685], [1.113, 4.356, -9.549], [4.599, 4.619, -8.807], [1.488, 2.592, -8.82], [1.649, 6.156, -8.659], [4.362, 1.16, -8.622], [0.891, 0.7, -7.961], [4.778, 2.932, -7.91], [3.204, 5.444, -7.776], [0.495, 5.448, -7.235], [2.13, 2.926, -7.024], [3.545, 0.715, -6.943], [4.348, 6.207, -6.242], [1.642, 1.056, -6.247], [1.963, 4.67, -6.229], [4.027, 2.597, -6.197], [3.859, 4.357, -5.467], [2.441, 6.541, -5.488], [5.505, 1.82, -5.242], [2.83, 1.828, -4.715], [1.199, 4.344, -4.5], [5.111, 6.549, -4.497], [1.357, 2.582, -3.738], [4.298, 1.05, -3.738], [4.627, 4.682, -3.738], [1.687, 6.214, -3.738], [0.873, 0.713, -2.982], [4.781, 2.919, -2.982], [3.157, 5.448, -2.76], [5.819, 5.448, -2.225], [3.536, 0.713, -2.003], [2.119, 2.919, -2.003], [4.349, 6.214, -1.246], [1.965, 4.682, -1.246], [1.635, 1.05, -1.246], [4.019, 2.582, -1.246], [3.865, 4.345, -0.489], [2.449, 6.551, -0.489], [5.49, 1.816, -0.267], [2.827, 1.816, 0.267], [1.203, 4.345, 0.489], [5.111, 6.551, 0.489], [1.357, 2.582, 1.246], [4.298, 1.05, 1.246], [4.627, 4.682, 1.246], [1.687, 6.214, 1.246], [0.873, 0.713, 2.003], [4.781, 2.919, 2.003], [3.157, 5.448, 2.225], [0.494, 5.448, 2.76], [3.536, 0.713, 2.982], [2.119, 2.919, 2.982], [4.349, 6.214, 3.738], [1.965, 4.682, 3.738], [1.635, 1.05, 3.738], [4.019, 2.582, 3.738], [3.866, 4.346, 4.496], [2.453, 6.551, 4.5], [5.487, 1.804, 4.715], [2.812, 1.811, 5.242], [1.21, 4.354, 5.488], [5.118, 6.538, 5.467], [4.291, 1.034, 6.196], [1.69, 6.224, 6.229], [1.352, 2.575, 6.248], [4.629, 4.688, 6.242], [4.774, 2.916, 6.943], [0.864, 0.704, 7.024], [3.157, 5.446, 7.235], [5.773, 5.45, 7.776], [3.539, 0.699, 7.91], [2.102, 2.931, 7.962], [3.956, 2.471, 8.622], [2.003, 4.739, 8.659], [1.506, 1.038, 8.82], [4.379, 6.276, 8.807], [2.54, 6.536, 9.548], [5.448, 1.986, 9.685], [3.782, 4.096, 9.675], [2.754, 1.649, 10.196], [1.213, 4.523, 10.357], [5.205, 6.75, 10.444], [5.195, 3.262, 11.266], [2.581, 3.275, 11.379], [1.45, 6.149, 11.675], [3.278, 0.332, 11.75], [0.937, 1.457, 12.997], [3.88, 5.105, 13.059], [1.192, 4.26, 13.86], [3.633, 2.311, 13.845], [5.399, 6.919, 14.744], [2.727, 6.935, 14.858], [3.83, 4.176, 15.771], [1.009, 2.387, 15.768], [3.578, 1.465, 16.698], [1.245, 5.097, 16.698], [3.984, 6.019, 17.624], [0.821, 0.543, 17.627], [5.087, 3.26, 18.537], [2.416, 3.275, 18.652]]}}], "notes_on_the_results": {"notes": ["in cell 1 the two interfaces together hold much more O than the semiconductor's formula gives, as the search could add and remove atoms; a real contact with less O to draw on could have another barrier", "a negative interface energy may mean that the two crystals gain by reacting, or may come from where a free chemical potential was put in its range. The barrier is that of the arrangements found, and another search could give a different one", "the search could add or remove atoms at the chemical potentials given, as if from a reservoir, and the interface energy includes what that gained; had the two crystals been their only source, with pure elements left over, the same cells would give 0.39 J/m², or less if those elements reacted in turn"]}, "run_times": ["structure search with the learned potential PET-MAD (112 atoms): 588 s on 16 vCPUs (AMD EPYC).", "r²SCAN relaxation in our DFT code (112 atoms): 405 s on 16 vCPUs (Intel Xeon).", "r²SCAN single point in our DFT code (112 atoms): 550 s on 16 vCPUs (Intel Xeon)."]}